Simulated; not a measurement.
{"formula": "K6OSe2", "space_group": "P-3m1", "property": "effective masses", "method": {"name": "r²SCAN+rVV10 without spin–orbit coupling or phonons, as the bare bands' conductivity masses, averaged over each edge's carriers at 300 K", "program": "The DFT code and BoltzTraP2 26.3.1", "known_error": "We have no test on bands as narrow as its holes', whose masses depend strongly on the functional, and whose real carriers often hop as small polarons, while in our tests the electrons' masses of 12 semiconductors were 8% off HSE06's."}, "notes": ["A carrier's mass is the harmonic mean over directions.", "The distance to the next band is the least at one k-point, among the states within 0.1 eV of the edge.", "The remaining notes are on the crystal's structure and ground state.", "The gap in r²SCAN+rVV10 is typically 20 to 30% too narrow, by our tests."], "values": {"electron_mass_mₑ": 0.36, "electron_masses_by_direction_mₑ": {"in the ab plane": 0.36, "along c": 0.34}, "electron_density_of_states_mass_mₑ": 0.35, "effective_density_of_conduction_states_at_300_K_per_cm3": 5.1e+18, "conduction_bottom_at": "Γ", "distance_to_the_next_conduction_band_eV": 2.29, "hole_mass_mₑ": 9.3, "hole_masses_by_direction_mₑ": {"in the ab plane": 10, "along c": 7.8}, "hole_density_of_states_mass_mₑ": 9.4, "effective_density_of_valence_states_at_300_K_per_cm3": 7.2e+20, "valence_top_at": "Γ", "distance_to_the_next_valence_band_eV": 0.0}, "structure": {"cell": {"a": 7.262, "c": 5.489}, "sites": [["K", "6i", 0.1758, 0.8242, 0.2313], ["O", "1a", 0, 0, 0], ["Se", "2d", "1/3", "2/3", 0.7387]], "relaxed_in": "r²SCAN+rVV10", "starting_structure": "a calculated one from the Alexandria database"}, "ground_state": {"method": "r²SCAN+rVV10", "program": "dft", "energy_above_hull_meV_per_atom": 0, "magnetic_order": "none"}, "notes_on_the_results": {"notes": ["Two bands meet at the valence top, to within 5 meV."]}, "run_times": {"this_property": ["r²SCAN+rVV10 single point with band energies, 3 runs (9 atoms, 60 k-points): from 6 s (bands at 31 k-points) to 12 s (bands at 58 k-points) on 4 vCPUs (AMD EPYC), summing to 25 s.", "r²SCAN+rVV10 single point with band energies, 3 runs (9 atoms, 60 k-points): from 6 s (bands at 136 k-points) to 15 s (bands at 320 k-points) on 16 vCPUs (AMD EPYC), summing to 27 s.", "BoltzTraP2, band interpolation and Boltzmann transport (9 atoms, 4 bands, 219 irreducible k-points): 9 s on 4 vCPUs (AMD EPYC).", "Together these used 9.5 vCPU-minutes."]}}